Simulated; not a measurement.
{"material": "amorphous Ta₃₁Ti₃₁Bi₁₇Te₂₁ oxide", "nominal_atomic_percent": {"Bi": 5.54, "O": 67.43, "Ta": 10.1, "Te": 6.84, "Ti": 10.1}, "how_its_cells_were_made": "The learned potential PET-MAD-S 1.6 cooled 6 melts of about 102 atoms (starting temperature 4100 to 4400 K) at 90 to 97 K/ps, with its pressure corrected to DFT's, to 45% of their starting temperature, and then to 300 K in a few ps. VASP, in r²SCAN+rVV10 without spin, then relaxed each glass's atoms and volume at 0 K. Springs kept the hot anions from pairing. So fast a quench leaves more disorder than a real glass has, and the composition may really crystallise or unmix.", "cell": "Number 5 of 6. One cell's values scatter about the glass's.", "atoms_in_the_cell": {"Bi": 5, "O": 69, "Ta": 11, "Te": 7, "Ti": 10}, "structure": {"method": "A learned potential's quench, last relaxed in r²SCAN+rVV10 by our DFT code.", "cubic_cell_side_angstrom": 11.344, "positions_angstrom": {"Bi": [[5.11, 1.93, 11.19], [7.15, 4.72, 0.9], [10.67, 5.3, 8.59], [6.09, 10.16, 7.94], [3.19, 6.92, 9.93]], "O": [[1.32, 9.91, 8.55], [4.77, 7.55, 2.38], [9.0, 2.89, 5.9], [8.48, 4.72, 8.42], [7.49, 4.99, 5.57], [10.54, 0.05, 2.59], [0.99, 6.62, 6.41], [10.12, 2.92, 3.42], [4.1, 7.89, 5.02], [6.7, 11.33, 9.59], [6.46, 9.02, 4.07], [9.17, 4.07, 0.53], [7.28, 2.1, 7.61], [7.51, 9.11, 10.79], [11.17, 5.44, 10.67], [4.86, 10.16, 2.17], [8.73, 9.38, 2.93], [9.14, 1.16, 9.66], [4.31, 10.83, 4.91], [1.3, 10.29, 11.22], [1.06, 0.94, 9.19], [11.08, 1.13, 0.31], [2.04, 9.04, 6.08], [5.78, 4.88, 7.8], [10.29, 9.75, 10.29], [9.44, 8.9, 5.33], [7.06, 3.18, 10.39], [11.27, 7.84, 4.04], [2.13, 0.5, 6.68], [2.42, 10.02, 2.6], [3.77, 9.01, 11.12], [4.54, 3.79, 3.84], [8.16, 5.06, 2.84], [7.08, 7.0, 8.93], [2.87, 1.13, 11.3], [1.42, 3.6, 4.73], [1.06, 3.16, 10.63], [8.96, 0.57, 4.53], [8.73, 6.68, 0.22], [0.27, 10.52, 4.84], [3.57, 7.72, 7.98], [5.78, 1.67, 5.22], [6.41, 7.4, 6.24], [7.05, 0.2, 2.76], [9.12, 6.71, 6.86], [3.64, 2.91, 6.42], [10.19, 5.51, 4.88], [10.93, 8.71, 7.24], [8.89, 10.98, 0.57], [9.98, 7.32, 9.25], [10.46, 11.23, 7.13], [3.52, 5.44, 6.29], [7.6, 11.03, 6.54], [4.51, 1.34, 2.46], [3.82, 3.49, 0.5], [11.14, 9.13, 1.81], [1.38, 2.02, 2.26], [2.72, 5.78, 3.86], [1.23, 7.44, 9.62], [4.5, 2.68, 9.2], [4.69, 0.31, 7.51], [10.24, 3.19, 9.0], [2.36, 7.2, 1.39], [8.48, 9.49, 8.49], [2.91, 5.01, 8.88], [7.58, 2.58, 3.9], [1.67, 4.57, 1.56], [6.37, 2.94, 1.68], [2.73, 1.3, 4.33]], "Ta": [[10.63, 7.23, 5.72], [8.25, 2.8, 9.02], [10.47, 9.56, 3.6], [4.16, 3.98, 7.97], [7.66, 1.55, 5.73], [2.81, 7.34, 6.35], [3.52, 8.81, 1.59], [10.83, 10.61, 0.65], [8.88, 4.25, 4.41], [7.32, 5.98, 7.21], [0.93, 10.48, 6.67]], "Te": [[8.97, 1.37, 2.76], [5.75, 7.3, 4.36], [10.21, 5.63, 0.87], [0.9, 1.91, 4.05], [3.17, 5.59, 2.04], [6.94, 9.75, 2.28], [2.4, 11.15, 9.94]], "Ti": [[3.93, 0.92, 6.04], [3.65, 11.23, 3.29], [9.22, 9.98, 6.87], [8.34, 10.72, 10.16], [0.0, 8.65, 9.14], [5.64, 2.41, 3.31], [8.31, 7.76, 9.97], [11.17, 1.94, 10.05], [3.15, 4.22, 4.95], [2.1, 2.85, 0.7]]}}, "density": {"method": "The volume that VASP's r²SCAN+rVV10 gave after the learned potential's quench.", "known_error": "It was 4% from the measured density (root mean square) in 45 oxide glasses and dense films.", "g_per_cm3": 6.27}, "thermal_conductivity": {"method": "Calculated by the harmonic theory of Allen and Feldman, in r²SCAN+rVV10 without spin, by our plane-wave PAW DFT code. That relaxed the cell's atoms again at its volume, to 0.003 eV/Å, and found its force constants by perturbation theory, at 500 eV and Γ. They were interpolated to 4×4×4 wavevectors, with the long-ranged forces of the Born charges. A mode's diffusivity sums its couplings to the others by the heat flux, and we gave that sum's delta function a Gaussian's standard deviation of 1.1 meV, which is four spacings of the lower half of the modes. The modes have Bose–Einstein statistics, and the structure is frozen at every temperature. Anharmonicity, the long free paths of sound waves, any electrons' heat and a film's interfaces are left out.", "known_error": "It usually reads low, and it failed its check on films. For about 55 bulk oxide glasses at room temperature, it gave a median 0.8 of the measured value, and 0.65 to 1.1 for eight in ten. About a quarter of those were measured as diffusivities, which we multiplied by our own heat capacities. For 19 oxide and nitride films the median was 0.8 too, but that range was 0.5 to 1.6, and it predicted the changes between one laboratory's films no better than assuming none. In–Zn and In–Ga–Zn oxides read 0.45 to 0.75, and no oxide of Hf or Zr could be checked. Other temperatures are nearly unchecked, and the cold values can be much lower still, as Si₃N₄'s was at 100 K.", "at_300_k_w_per_m_k": 0.606, "along_x_y_and_z_at_300_k_w_per_m_k": [0.532, 0.683, 0.603], "by_temperature_w_per_m_k": {"100 K": 0.309, "150 K": 0.419, "200 K": 0.501, "250 K": 0.562, "300 K": 0.606, "400 K": 0.663, "500 K": 0.696, "600 K": 0.716}}, "dielectric_response": {"method": "Perturbation theory in r²SCAN+rVV10 by our DFT code, on a shifted 2×2×2 mesh, with the ions' part from the harmonic modes at Γ. One soft mode can dominate that part in a cell.", "known_error": "These weren't themselves checked against measurements. In 356 oxide cells both constants were a median 2% above those of a method in VASP, whose static constant erred by about 25% against measured oxides. That one was 1.6 to 1.8 times too high for five of nine films with much La or Zr, and only 0.4 to 0.6 of the four highest measured constants, those of Nb₂O₅, SrTa₂O₆, LaLuO₃ and a bismuth borate.", "electronic_dielectric_constant": 4.57, "static_dielectric_constant": 21.5, "mean_born_charges_e": {"Bi": 4.26, "O": -2.44, "Ta": 6.16, "Te": 4.4, "Ti": 4.84}}, "run_times": ["r²SCAN+rVV10 relaxation, perturbation theory with a field and Allen–Feldman sums in our DFT code (102 atoms): 660 s on 16 vCPUs (AMD EPYC)."]}